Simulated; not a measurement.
{"formula": "Pb3ZrF10", "space_group": "Cmcm", "property": "relaxed structure and formation energy", "method": {"name": "r²SCAN", "program": "dft", "known_error": "On oxides and halides in our tests, it missed measured formation enthalpies by 0.07 eV per atom and volumes by 1% on average. Its competing phases and elements may have used any of our builds. Put on one zero, their energies agreed within 0.13 meV per atom in nine of ten, but about one magnetic run in fifty ended in another state."}, "notes": ["The values with spin–orbit coupling rest on a further run, with no atom moved. All the others leave it out. In our tests on four compounds of Pb, formation energies lay 0.12 eV per atom below measured enthalpies on average without the coupling, and 0.03 below with it.", "The hull is built from a list of measured and predicted phases of these elements, in the same method. Most of those were relaxed by a learned potential and then loosely by DFT, which in a few left the potential's cell as it was.", "In our tests the cohesive energies of 22 transition metals missed by 0.4 eV per atom on average, and a compound carries its elements' errors in proportion.", "Without spin–orbit coupling, which lowers free atoms of Tl, Pb, Bi and Po, the cohesive energy is too high.", "A label such as Pb1 counts that element's sites, in the structure's order.", "The formation energy is relative to fcc Pb, ω-Zr (lower in r²SCAN than its usual form) and F₂ molecules.", "Our list of phases has no other structure of this formula, so none was compared.", "The gap of a halide in r²SCAN is typically 25 to 35% too narrow, by our tests.", "With spin–orbit coupling a gap in r²SCAN is usually too narrow, so it needn't be nearer the real one than the gap without."], "caution": "Some of these results are doubtful; see the notes after them.", "structure": {"cell": {"a": 10.547, "b": 12.744, "c": 6.013}, "sites": [["Pb", "4c", 0, 0.1115, 0.25], ["Pb", "8g", 0.2151, 0.394, 0.25], ["Zr", "4c", 0, 0.6821, 0.25], ["F", "8e", 0.1363, 0, 0], ["F", "8f", 0, 0.3981, 0.0457], ["F", "8g", 0.167, 0.5899, 0.25], ["F", "16h", 0.121, 0.2256, 0.5394]], "relaxed_in": "r²SCAN", "before_relaxation": {"source": "a measured one from the Crystallography Open Database", "space_group": "Cmcm", "cell": {"a": 10.713, "b": 12.817, "c": 5.909}, "sites": [["Pb", "4c", 0, 0.1068, 0.25], ["Pb", "8g", 0.2158, 0.3913, 0.25], ["Zr", "4c", 0, 0.689, 0.25], ["F", "8e", 0.138, 0, 0], ["F", "8f", 0, 0.401, 0.037], ["F", "8g", 0.157, 0.583, 0.25], ["F", "16h", 0.12, 0.236, 0.526]]}}, "values": {"formation_energy_eV_per_atom": -3.12, "energy_above_hull_meV_per_atom": 0, "cohesive_energy_eV_per_atom": 4.76, "band_gap_eV": 5.19, "gap_is_direct": false, "least_direct_gap_eV": 5.32, "density_g_per_cm3": 7.42, "volume_Å3_per_atom": 14.43, "magnetic_order": "none", "formation_energy_with_spin_orbit_eV_per_atom": -3.035, "band_gap_with_spin_orbit_eV": 4.79, "least_direct_gap_with_spin_orbit_eV": 4.9, "dimensions_of_bonding": 3, "is_polar": false, "nearest_neighbours_Å": {"Zr–F": 2.05, "Pb–F": 2.52}, "neighbours": {"Pb1": "8 F (4 at 2.52 and 4 at 2.60 Å) [PbF₈ cube]", "Pb2": "11 F at 2.55 to 3.06 Å", "Zr": "8 F (2 at 2.05, 2 at 2.12 and 4 at 2.15 Å) [ZrF₈ square antiprism]", "F1": "4 Pb (2 at 2.52 and 2 at 2.56 Å)", "F2": "1 Zr at 2.05 Å and 2 Pb at 2.58 Å", "F3": "1 Zr at 2.12 Å and 3 Pb (1 at 2.55 and 2 at 3.06 Å)", "F4": "1 Zr at 2.15 Å and 3 Pb (1 at 2.60, 1 at 2.63 and 1 at 2.94 Å)"}, "shortest_distances_of_other_pairs_Å": {"Pb–Zr": 3.89}, "lowest_mixture_of_other_formulas": [{"formula": "Pb5Zr3F22", "space_group": "P2_12_12", "share_of_atoms": 0.714, "formation_energy_eV_per_atom": -3.34, "structure_is_by_analogy": true}, {"formula": "PbF2", "space_group": "Fm-3m", "share_of_atoms": 0.286, "formation_energy_eV_per_atom": -2.557, "structure_is_from": "the Materials Project"}], "energy_above_that_mixture_meV_per_atom": -4}, "measured": ["Measured at an unlisted temperature: a = 10.713 Å, b = 12.817 Å and c = 5.909 Å (Laval and Frit, Materials Research Bulletin 14, 1517, 1979; COD 1524799). The relaxed volume is 0.4% smaller. In the measured cell, the relaxed fractional coordinates put every atom within 0.16 Å of its measured place.", "Measured: volume 14.49 Å³/atom (diffraction)."], "notes_on_the_results": {"notes": ["A learned potential took the relaxation's first steps, and DFT finished it. Its relaxation looked for no distortion of lower symmetry, except any that an order of spins or orbitals brings. A separate calculation of its harmonic phonons, in the same method, gave an imaginary mode. That may mean that the crystal would distort at 0 K. These values are for the structure as given.", "Through its 8 F, Pb1 shares edges with 10 Pb and 2 Zr. Through its 11 F, Pb2 shares faces with 2 Pb and 2 Zr, edges with 7 Pb and 1 Zr, and corners with 2 Pb and 1 Zr. Through its 8 F, Zr shares faces with 4 Pb, edges with 4 Pb, and corners with 2 Pb.", "The relaxed crystal is itself among the listed phases, one from the Materials Project, and the Materials Project or the COD lists a sample in its space group.", "No moments survive from a start with parallel spins.", "The band gap is indirect, from a point near k = (0, 0, 0.33) to Γ. The least direct gap lies at a point near k = (0, 0.33, 0). Here k is in the reciprocal axes of the conventional cell."]}, "run_times": {"relaxation_and_ground_state": ["r²SCAN single point, 2 runs (28 atoms): 12 s (16 k-points) and 21 s (24 k-points, spin-polarised) on 4 vCPUs (AMD EPYC).", "r²SCAN relaxation, 2 runs (28 atoms): 14 s (24 k-points, 8 steps) and 14 s (90 k-points, 2 steps) on 16 vCPUs (AMD EPYC).", "r²SCAN single point with band energies, 2 runs (28 atoms, 24 k-points): 9 s (bands at 20 k-points) and 11 s (bands at 34 k-points) on 16 vCPUs (AMD EPYC).", "r²SCAN single point with band energies, 2 runs (28 atoms, 24 k-points, bands at 11 k-points): 16 s each on 4 vCPUs (AMD EPYC).", "r²SCAN+SOC single point with band energies, 2 runs (28 atoms, 16 k-points): 20 s (with a search for the band edges over many further k-points) and 24 s (bands at 14 k-points) on 16 vCPUs (AMD EPYC).", "Together these used 29 vCPU-minutes."]}}